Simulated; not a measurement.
{"formula": "KOH·H2O", "space_group": "P2_1/c", "property": "effective masses", "method": {"name": "r²SCAN without spin–orbit coupling or phonons, as the bare bands' conductivity masses, averaged over each edge's carriers at 300 K", "program": "The DFT code and BoltzTraP2 26.3.1", "known_error": "We have no test on bands as narrow as its holes', whose masses depend strongly on the functional, and whose real carriers often hop as small polarons, while in our tests the electrons' masses of 12 semiconductors were 8% off HSE06's."}, "notes": ["A carrier's mass is the harmonic mean over directions.", "The distance to the next band is the least at one k-point, among the states within 0.1 eV of the edge.", "Coordinates of k are in the reciprocal axes of the conventional cell.", "The remaining notes are on the crystal's structure and ground state.", "The gap in r²SCAN is typically 20 to 30% too narrow, by our tests."], "structure": {"cell": {"a": 5.817, "b": 5.734, "c": 7.827, "beta": 109.53}, "sites": [["K", "4e", 0.2031, 0.2448, 0.4248], ["O", "4e", 0.1552, 0.7438, 0.4142], ["O", "4e", 0.4448, 0.6368, 0.7372], ["H", "4e", 0.269, 0.701, 0.5399], ["H", "4e", 0.2685, 0.7089, 0.8462], ["H", "4e", 0.488, 0.0271, 0.2469]], "relaxed_in": "r²SCAN", "starting_structure": "a calculated one from the Materials Project"}, "values": {"electron_mass_mₑ": 0.49, "electron_masses_by_direction_mₑ": {"along b": 0.47, "at 3° from c": 0.49, "at 3° from the normal to the bc plane": 0.51}, "electron_density_of_states_mass_mₑ": 0.49, "effective_density_of_conduction_states_at_300_K_per_cm3": 8.5e+18, "conduction_bottom_at": "Γ", "distance_to_the_next_conduction_band_eV": 2.62, "hole_mass_mₑ": 5.8, "hole_masses_by_direction_mₑ": {"along c": 3.5, "along b": 5.0, "normal to the bc plane": 37}, "hole_density_of_states_mass_mₑ": 6.7, "effective_density_of_valence_states_at_300_K_per_cm3": 4.4e+20, "valence_top_at": "zone-boundary point k = (0.5, 0, 0)", "distance_to_the_next_valence_band_eV": 0.0}, "ground_state": {"method": "r²SCAN", "program": "dft", "energy_above_hull_meV_per_atom": 0, "magnetic_order": "none"}, "run_times": {"this_property": ["r²SCAN single point with band energies, 5 runs (24 atoms, 36 k-points): from 7 s (bands at 70 k-points) to 14 s (bands at 320 k-points) on 16 vCPUs (AMD EPYC), summing to 56 s.", "BoltzTraP2, band interpolation and Boltzmann transport (24 atoms, 8 bands, 552 irreducible k-points): 11 s on 4 vCPUs (Intel Xeon).", "Together these used 16 vCPU-minutes."]}}